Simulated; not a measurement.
{"formula": "CaPdGa5", "space_group": "P4/mmm", "property": "optical response and colour of a metal", "method": {"name": "r²SCAN", "program": "dft", "known_error": "In our tests on 21 metals, its reflectance near 633 nm missed the measured one by 4 percentage points in the median, but by 19 to 28 in copper, TiN and AuAl₂, and in an earlier test by 38 in VN."}, "notes": ["The spectrum is that of independent particles, without local fields or spin–orbit coupling. The free electrons' damping isn't calculated, but taken as 0.1 eV. The transitions between bands are smeared by 0.1 eV, and their lifetimes, which would smooth peaks and dips, are left out.", "A reflectance is a flat surface's at normal incidence, and the colour is that of its mirror reflection in daylight. They and ε are means over polarisations. The film is free-standing and has that mean ε, and the sunlight is AM1.5G. The sphere is far smaller than the wavelength, and a value for a range is a mean over photon energy. The dip is the lowest clear local minimum from 390 to 750 nm, and its place is only rough.", "The lowest plasmon is taken as the first energy at which ε₁ rises through zero with an ε₂ under 2, or under 5 if that zero is sharp. The strongest peak of energy loss can lie far higher. Over 8 eV ε₁ often grazes zero, so the plasmon can be many eV wide, and another zero could have counted. Its energy hasn't been tested against measurement."], "values": {"unscreened_plasma_energy_of_free_electrons_eV": 5.95, "least_unscreened_plasma_energy_over_polarisations_eV": 5.31, "polarisation_of_plasmon_and_onset": "across c", "lowest_plasmon_eV": 13.68, "interband_onset_eV": null, "reflectance_percent": {"450 nm": 65, "550 nm": 73, "633 nm": 70, "650 nm": 69}, "permittivity_at_633_nm": {"ε1": -15, "ε2": 29}, "dip_in_reflectance": {"wavelength_nm": 410, "reflectance_percent": 59}, "interband_ε2": {"0.5 eV": 66, "0.75 eV": 48, "1 eV": 47, "1.25 eV": 42, "1.5 eV": 39, "2 eV": 28, "3 eV": 13, "5 eV": 5.4}, "plasmonic_quality_−ε1/ε2_at_633_nm": 0.52, "colour_CIELAB": {"L*": 88, "a*": -3, "b*": 5, "C*": 6}, "sunlight_absorbed_by_an_opaque_piece_percent": 29, "daylight_through_a_10_nm_film_percent": 17, "width_of_hyperbolic_range_eV": 0.0, "absorption_of_a_small_sphere_in_water_um2_per_um3": {"400 to 700 nm": 13, "700 to 1350 nm": 3.2}, "mean_interband_ε2_from_800_to_2500_nm": 48}, "structure": {"cell": {"a": 4.37, "c": 6.786}, "sites": [["Ca", "1a", 0, 0, 0], ["Pd", "1b", 0, 0, 0.5], ["Ga", "1c", 0.5, 0.5, 0], ["Ga", "4i", 0, 0.5, 0.2981]], "relaxed_in": "r²SCAN", "starting_structure": "a calculated one from the Alexandria database"}, "ground_state": {"method": "r²SCAN", "program": "dft", "energy_above_hull_meV_per_atom": 87, "magnetic_order": "none"}, "notes_on_the_results": {"notes": ["The free electrons' plasma energy is 5.95 eV (6.2 across c and 5.3 along c). The plasmon is given for light polarised across c, where the crystal conducts best. With the transitions between bands, the lowest plasmon lies at 13.68 eV, where that polarisation's ε₁ rises through zero and ε₂, with the free electrons' part, is 0.42.", "Up to 8 eV, the mean ε₂ of the transitions between bands has a local peak of 68 at 0.5 eV. For light polarised across c, the ε₂ of the transitions between bands is already over 1 at 0.3 eV, the lowest energy that is looked at, so no onset is given. A clear window, in which it stays under 1 just above the plasmon, is looked for only where the plasmon lies under 5 eV.", "The absorption of a small sphere of it in water has no strong, clear peak between 0.5 and 5 eV, but rises to 99 μm² per μm³ by 5 eV. The sphere's plasmon needs ε₁ near −3.5 and a small ε₂.", "From 0.93 eV to 1.23 eV, ε₁ is negative for one polarisation and positive for another. But to count as hyperbolic it has to be larger in size than ε₂ in both, and no such range is 0.05 eV wide. Within that stretch it comes nearest at 1.08 eV, where ε is −26 + 47i across c and 3.7 + 50i along c."]}, "run_times": {"this_property": ["r²SCAN single point with independent-particle optics (7 atoms, 490 k-points, 245-point k-mesh for the optics, 97 bands, k·p interpolation between the k-points): 44 s on 4 vCPUs (AMD EPYC)."]}}